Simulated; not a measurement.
{"reaction": "Mo(NtBu)2(OtBu)2 → Mo(NtBu)2(OtBu) + OtBu", "what": "Loss of OtBu from bis(tert-butoxo)bis(tert-butylimido)molybdenum as a radical, in the gas", "ligands": {"NtBu": "tert-butylimido", "OtBu": "tert-butoxo"}, "about": "Each species is calculated as one uncharged molecule in vacuum, in its lowest form found, whatever its form in a real solid, liquid or vapour. Molecules are chosen to fill series, and some have never been made.", "series": ["Loss of X from Mo(NtBu)2X2 as a radical, in the gas"], "method": {"program": "The DFT code, in Gaussian basis sets, with all electrons and scalar relativity (X2C).", "structures": "Shapes, conformers and spins were searched with the learned potential OrbMol-v2. The lowest few of each spin were then relaxed in PBE0-D3(BJ), which also gave the harmonic vibrations. That used x2c-TZVPPall on C and H, and the energies' basis on other atoms.", "energies": "Single points on those structures, each with a search for lower electronic states, in x2c-TZVPPall (quadruple zeta from K on) with added diffuse functions, and with no counterpoise correction. Open shells are unrestricted, and so is a singlet where that lowers it. Each species has the spin that is lowest in ωB97M-V, which is the main method. ωB97M(2) is a double hybrid. Its second-order term can fail badly for a partly filled d shell, above all in the first row.", "thermal_terms": "An ideal gas at 1 bar, of rigid rotors with PBE0-D3(BJ)'s unscaled harmonic vibrations. The entropy of modes under about 100 cm⁻¹ is damped by Grimme's formula. Only one conformer counts, so entropies and free energies of floppy molecules are rough. All the methods share these terms, and the spin–orbit shift.", "charges_and_bond_orders": "Intrinsic charges and spin populations come from the DFT code's own form of intrinsic atomic orbitals, and bond orders are Wiberg–Mayer indices in similar orbitals.", "spin_orbit_coupling": "Its shift is that of self-consistent two-component PBE0, in a triple-zeta basis with spin–orbit core potentials on heavy atoms. A light degenerate radical has its first-order lowering instead, and a free F, Cl or Br atom has its hydride's shift plus that lowering (an atom's from the DFT code's built-in PBE atom)."}, "check_against_measurements": "This reaction counts as unchecked, as the check had too few cases like it. On 30 measured transition metals' bond enthalpies (nearly all to F, Cl or methyl, and none of them to Zr or Hf), ωB97M-V is off by a mean of 18 kJ/mol (4.8%), and passes the marks that were set beforehand.", "check_of_the_search": "Of 139 random reactions that were searched again, with 2.5 times the effort and other random starts, 0 of 263 species and 2 of 32 saddles came out over 4 kJ/mol lower. The largest fall in a barrier was 41 kJ/mol (13%). The reaction enthalpies moved by a mean of 0.1 kJ/mol (0.04%). That leaves out 1 whose repeat hadn't ended.", "products_less_reactants": {"enthalpy_at_298_K_kJ_per_mol": {"ωB97M-V": 384.5, "PBE0-D3(BJ)": 382.0, "r²SCAN-D4": 386.4, "ωB97M(2)": 400.0}, "agreement": "The 4 values agree on its sign. They span 18 kJ/mol, or 5% of ωB97M-V's.", "its_parts_kJ_per_mol": {"ωB97M-V electronic energy": 394.9, "spin–orbit shift": -0.9, "PBE0-D3(BJ) zero-point energy": -11.1, "heating to 298 K": 1.6}, "PBE0-D3(BJ)_entropy_at_298_K_J_per_mol_K": 221, "ωB97M-V_Gibbs_energy_at_1_bar_kJ_per_mol": {"298 K": 319, "500 K": 271, "700 K": 225}, "D3(BJ)_dispersion's_part_of_PBE0's_value_kJ_per_mol": 32.3}, "the_broken_bond_in_PBE0-D3(BJ)": {"ligand": "OtBu", "distances_Å": {"Mo–O": 1.883}, "bond_order": 0.81, "relaxed_force_constant_N_per_m": 354, "ligand's_intrinsic_charge_e": -0.38, "ligand's_Bader_charge_e": -0.55, "electronic_energy_to_part_the_unrelaxed_fragments_kJ_per_mol": 415, "their_relaxation_afterwards_kJ_per_mol": {"the rest": -18, "the ligand": -5}}, "ceilings_on_the_rate": {"method": "A rough ceiling, as no path was searched: the equilibrium constant, times the rate at which the two products would rejoin if every collision of hard spheres 5 Å across did so, and at most kT/h. A barrier to rejoining, a change of spin or the need to line up makes the real rate lower, perhaps by powers of ten. It's the forward rate alone, in the high-pressure limit, so a small molecule at a reactor's pressure can be far slower, and a surface far faster. The rates aren't checked against measurements, and an error of 10 kJ/mol changes one 8-fold at 300 °C. The methods share their entropies, whose error can be tenfold too, and isn't in the spread.", "200 °C": {"log10_of_the_rate_per_s": {"ωB97M-V": -21.0, "PBE0-D3(BJ)": -20.7, "r²SCAN-D4": -21.2, "ωB97M(2)": -22.7}, "spread_across_methods_in_powers_of_ten": 2.0, "in_ωB97M-V": {"set_by": "the products' parting", "ΔH_kJ_per_mol": 383, "log10_of_the_prefactor_of_exp(−ΔH/RT)_per_s": 21.3}}, "300 °C": {"log10_of_the_rate_per_s": {"ωB97M-V": -13.5, "PBE0-D3(BJ)": -13.3, "r²SCAN-D4": -13.7, "ωB97M(2)": -14.9}, "spread_across_methods_in_powers_of_ten": 1.6, "in_ωB97M-V": {"set_by": "the products' parting", "ΔH_kJ_per_mol": 382, "log10_of_the_prefactor_of_exp(−ΔH/RT)_per_s": 21.3}}, "400 °C": {"log10_of_the_rate_per_s": {"ωB97M-V": -8.3, "PBE0-D3(BJ)": -8.1, "r²SCAN-D4": -8.5, "ωB97M(2)": -9.5}, "spread_across_methods_in_powers_of_ten": 1.4, "in_ωB97M-V": {"set_by": "the products' parting", "ΔH_kJ_per_mol": 381, "log10_of_the_prefactor_of_exp(−ΔH/RT)_per_s": 21.2}}}, "species": [{"species": "Mo(NtBu)2(OtBu)2", "name": "bis(tert-butoxo)bis(tert-butylimido)molybdenum", "formula": "C16H36MoN2O2", "spin": "singlet", "starts_relaxed": {"by the learned potential": 52, "by DFT, until clearly higher": 2}, "in_PBE0-D3(BJ)": {"bonds_to_the_centre": [{"ligand": "NtBu", "count": 2, "distances_Å": {"Mo–N": 1.73}, "bond_order": 1.82, "relaxed_force_constant_N_per_m": 671, "ligand's_intrinsic_charge_e": -0.39}, {"ligand": "OtBu", "count": 2, "distances_Å": {"Mo–O": 1.883}, "bond_order": 0.81, "relaxed_force_constant_N_per_m": 354, "ligand's_intrinsic_charge_e": -0.38}], "angles_degrees": {"N–Mo–N": [109], "N–Mo–O": [109, 110], "O–Mo–O": [110]}, "centre's_charge_e": {"intrinsic": 1.54, "Bader": 2.46}, "dipole_moment_D": 1.73, "highest_filled_level_eV": -6.29, "orbital_gap_eV": 5.62, "zero_point_energy_kJ_per_mol": 1325.5, "entropy_at_298_K_J_per_mol_K": 752, "strongest_harmonic_infrared_bands_[cm⁻¹,km/mol]": [[1006, 711], [1210, 410], [1277, 414], [3048, 178], [3136, 364]], "atoms_Å": "Mo 0.000 0.000 0.000; C -1.356 2.215 2.927; C 0.071 1.931 2.464; C 0.923 1.470 3.646; C 0.681 3.186 1.842; N 0.055 0.878 1.490; H -1.800 1.321 3.368; H -1.977 2.526 2.085; H -1.364 3.008 3.677; H 0.963 2.244 4.417; H 1.939 1.251 3.317; H 0.504 0.563 4.084; H 0.729 3.992 2.577; H 1.691 2.980 1.485; H 0.082 3.523 0.996; C -1.709 1.606 -3.289; C -1.126 2.146 -1.982; C -0.040 3.177 -2.281; C -2.234 2.777 -1.141; N -0.552 1.046 -1.263; H -0.927 1.137 -3.887; H -2.473 0.857 -3.080; H -2.158 2.413 -3.872; H -0.456 4.019 -2.838; H 0.757 2.732 -2.879; H 0.395 3.554 -1.355; H -1.829 3.164 -0.206; H -2.703 3.601 -1.683; H -2.998 2.036 -0.904; C 3.939 -1.241 -0.927; C 2.833 -0.238 -1.213; C 3.266 1.166 -0.816; C 2.425 -0.286 -2.677; O 1.730 -0.622 -0.407; H 4.209 -1.214 0.130; H 4.828 -1.017 -1.521; H 3.604 -2.250 -1.171; H 3.509 1.196 0.247; H 4.145 1.477 -1.384; H 2.460 1.877 -1.008; H 1.581 0.383 -2.854; H 2.124 -1.298 -2.951; H 3.253 0.017 -3.321; C -3.371 -0.757 0.879; C -2.295 -1.828 0.975; C -1.825 -1.996 2.411; C -2.801 -3.148 0.414; O -1.196 -1.446 0.163; H -2.995 0.192 1.267; H -3.665 -0.613 -0.162; H -4.255 -1.039 1.454; H -1.396 -1.062 2.777; H -1.058 -2.771 2.468; H -2.655 -2.280 3.061; H -2.008 -3.897 0.444; H -3.116 -3.020 -0.623; H -3.649 -3.515 0.995"}}, {"species": "Mo(NtBu)2(OtBu)", "name": "(tert-butoxo)bis(tert-butylimido)molybdenum", "formula": "C12H27MoN2O", "spin": "doublet", "⟨S²⟩_in_ωB97M-V": 0.759, "starts_relaxed": {"by the learned potential": 56, "by DFT, until clearly higher": 2}, "in_PBE0-D3(BJ)": {"bonds_to_the_centre": [{"ligand": "NtBu", "count": 2, "distances_Å": {"Mo–N": 1.734}, "bond_order": 1.87, "relaxed_force_constant_N_per_m": 675, "ligand's_intrinsic_charge_e": -0.4}, {"ligand": "OtBu", "count": 1, "distances_Å": {"Mo–O": 1.887}, "bond_order": 0.8, "relaxed_force_constant_N_per_m": 351, "ligand's_intrinsic_charge_e": -0.41}], "angles_degrees": {"N–Mo–N": [112], "N–Mo–O": [118]}, "centre's_charge_e": {"intrinsic": 1.19, "Bader": 1.97}, "centre's_intrinsic_spin_population": 1.11, "dipole_moment_D": 1.16, "highest_filled_level_eV": -5.76, "orbital_gap_eV": 3.75, "zero_point_energy_kJ_per_mol": 993.2, "entropy_at_298_K_J_per_mol_K": 651, "strongest_harmonic_infrared_bands_[cm⁻¹,km/mol]": [[1015, 354], [1213, 240], [1270, 392], [3047, 156], [3136, 268]], "atoms_Å": "Mo 0.000 0.000 0.000; C 1.956 3.347 1.108; C 2.361 2.024 0.458; C 2.826 2.268 -0.976; C 3.472 1.359 1.268; N 1.222 1.154 0.427; H 1.155 3.819 0.537; H 2.805 4.032 1.151; H 1.596 3.175 2.123; H 3.684 2.944 -0.988; H 2.023 2.714 -1.565; H 3.117 1.329 -1.448; H 3.758 0.410 0.813; H 3.132 1.161 2.286; H 4.351 2.005 1.315; C 1.549 -1.314 -3.191; C 1.519 -2.013 -1.832; C 0.988 -3.437 -1.987; C 2.916 -2.034 -1.219; N 0.620 -1.291 -0.978; H 0.550 -1.288 -3.628; H 1.903 -0.288 -3.082; H 2.215 -1.842 -3.877; H 1.642 -4.020 -2.639; H -0.014 -3.425 -2.417; H 0.938 -3.931 -1.015; H 3.294 -1.018 -1.104; H 3.608 -2.594 -1.852; H 2.890 -2.501 -0.233; C -2.125 1.415 -2.611; C -2.699 0.647 -1.429; C -3.932 1.347 -0.878; C -3.018 -0.786 -1.825; O -1.730 0.641 -0.395; H -1.851 2.426 -2.306; H -2.852 1.480 -3.423; H -1.230 0.912 -2.985; H -3.684 2.366 -0.578; H -4.310 0.813 -0.005; H -4.723 1.386 -1.630; H -2.112 -1.293 -2.163; H -3.420 -1.334 -0.970; H -3.755 -0.813 -2.630"}}, {"species": "OtBu", "name": "tert-butoxyl radical", "formula": "C4H9O", "smiles": "CC(C)(C)[O]", "spin": "doublet", "⟨S²⟩_in_ωB97M-V": 0.754}], "run_times": ["search over shapes, conformers and spins, with the learned potential OrbMol-v2, 3 runs (14 to 57 atoms): 17 to 1,124 s each on 4 vCPUs (AMD EPYC, Intel Xeon).", "PBE0-D3(BJ) relaxations and vibrations, in the DFT code (57 atoms): 1,260 s on 32 vCPUs (AMD EPYC).", "single points in four functionals, with PBE0's charges and bond orders, in the DFT code (57 atoms): 425 s on 32 vCPUs (AMD EPYC).", "PBE0-D3(BJ) relaxations and vibrations, in the DFT code (43 atoms): 1,169 s on 16 vCPUs (AMD EPYC).", "single points in four functionals, with PBE0's charges and bond orders, in the DFT code, 2 runs (43 atoms): 561 to 778 s each on 16 vCPUs (AMD EPYC, Intel Xeon).", "PBE0-D3(BJ) relaxation along soft imaginary modes, and vibrations, in the DFT code (43 atoms): 1,565 s on 16 vCPUs (AMD EPYC).", "PBE0-D3(BJ) relaxations and vibrations, in the DFT code (14 atoms): 50 s on 4 vCPUs (AMD EPYC).", "single points in four functionals, with PBE0's charges and bond orders, in the DFT code (14 atoms): 85 s on 4 vCPUs (AMD EPYC).", "PBE0 single points without and with spin–orbit coupling, in the DFT code, 2 runs (43 to 57 atoms): 71 to 363 s each on 16 vCPUs (AMD EPYC, Intel Xeon).", "PBE0 single points without and with spin–orbit coupling, in the DFT code (14 atoms): 50 s on 4 vCPUs (AMD EPYC).", "PBE0-D3(BJ) single points of the two unrelaxed fragments, in the DFT code (43 atoms): 42 s on 16 vCPUs (AMD EPYC)."]}